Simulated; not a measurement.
{"formula": "MgSnAs2", "space_group": "I-42d", "property": "Raman spectrum", "method": {"name": "harmonic modes at Γ, from force constants by displacements in r²SCAN+rVV10, and Born charges and Raman tensors by perturbation theory in r²SCAN, with Placzek's formula for a powder's areas at 532 nm and 300 K, off resonance", "program": "The DFT code, with our own scripts for the modes, their symmetries and their areas", "known_error": "In our tests on 40 insulators, half of 110 measured Raman lines were met within 1.4%, and nine in ten within 7%; the line of largest area was the one that is measured strongest in 8 of 10 crystals (whose spectra we took from memory), and no efficiency was set against a measured one."}, "notes": ["Strongest means of largest area. Widths aren't calculated, and a narrow line may stand taller.", "Only a few kinds of bond are examined in naming a mode's motion, so it may also stretch others.", "The values leave out spin–orbit coupling."], "caution": "Some of these results are doubtful; see the notes after them.", "values": {"lines_allowed_by_symmetry": 13, "strongest_line_cm-1": 181, "strongest_line_percent_of_area": 30, "strongest_line_efficiency_1e-9_per_cm_per_sr": 3300, "total_efficiency_1e-9_per_cm_per_sr": 11000, "lines": [{"frequency_cm-1": 65, "symmetry": "E", "area_percent_of_strongest": 9, "kinetic_energy_and_motion": "As 51%, Sn 38%"}, {"frequency_cm-1": 88, "symmetry": "B2", "area_percent_of_strongest": 7, "kinetic_energy_and_motion": "As 53%, Sn 27%, Mg 20%"}, {"frequency_cm-1": 93, "symmetry": "E", "area_percent_of_strongest": 72, "kinetic_energy_and_motion": "As 59%, Sn 28%"}, {"frequency_cm-1": 94, "symmetry": "B1", "area_percent_of_strongest": 6, "kinetic_energy_and_motion": "Sn 46%, As 40%"}, {"frequency_cm-1": 181, "symmetry": "A1", "area_percent_of_strongest": 100, "kinetic_energy_and_motion": "As 100%"}, {"frequency_cm-1": 203, "symmetry": "E", "area_percent_of_strongest": 2, "kinetic_energy_and_motion": "Sn 55%, As 29%, Mg 16%; stretches Sn–As"}, {"frequency_cm-1": 209, "symmetry": "B1", "area_percent_of_strongest": 2, "kinetic_energy_and_motion": "Sn 53%, As 39%; stretches Sn–As"}, {"frequency_cm-1": 224, "symmetry": "E", "area_percent_of_strongest": 50, "kinetic_energy_and_motion": "As 63%, Sn 36%; stretches Sn–As"}, {"frequency_cm-1": 227, "symmetry": "B2", "area_percent_of_strongest": 33, "kinetic_energy_and_motion": "As 67%, Sn 32%; stretches Sn–As"}, {"frequency_cm-1": 275, "symmetry": "E", "area_percent_of_strongest": 20, "kinetic_energy_and_motion": "Mg 76%, As 23%; stretches Mg–As"}, {"frequency_cm-1": 288, "symmetry": "E", "area_percent_of_strongest": 21, "kinetic_energy_and_motion": "Mg 76%, As 24%; stretches Mg–As"}, {"frequency_cm-1": 290, "symmetry": "B2", "area_percent_of_strongest": 8, "kinetic_energy_and_motion": "Mg 71%, As 29%; stretches Mg–As"}, {"frequency_cm-1": 294, "symmetry": "B1", "area_percent_of_strongest": 5, "kinetic_energy_and_motion": "Mg 78%, As 21%; stretches Mg–As"}], "optical_modes_by_where_symmetry_allows_them": {"Raman": "A1 + 3B1", "Raman and infrared": "3B2 + 6E", "neither Raman nor infrared": "2A2"}, "mean_electronic_permittivity": 9.63}, "structure": {"cell": {"a": 6.072, "c": 11.871}, "sites": [["Mg", "4a", 0, 0, 0], ["Sn", "4b", 0, 0, 0.5], ["As", "8d", 0.2499, 0.25, 0.125]], "relaxed_in": "r²SCAN+rVV10", "starting_structure": "a calculated one from the Materials Project"}, "ground_state": {"method": "r²SCAN+rVV10", "program": "dft", "energy_above_hull_meV_per_atom": 0, "magnetic_order": "none"}, "notes_on_the_results": {"notes": ["The line at 93 cm⁻¹ is 72% as strong as the strongest, so the calculation's error could make them change places.", "In the vibration at 181 cm⁻¹, with the largest move of an atom taken as 0.1 Å, the first-order changes of length include +0.06 Å for Mg–As (2.61 Å long) and −0.06 Å for Sn–As (2.61 Å long).", "With a least direct gap of only 1.01 eV in r²SCAN+rVV10, the Raman strengths are rough, and in our test a gap of 1.2 eV gave ZnO the wrong strongest line. They grow fast as a gap narrows, so any error in the gap shows in them, and a laser of 2.33 eV that is near the real gap, or above it, gives other strengths, by resonance.", "Polar modes are given at their transverse frequencies, with only the Raman area that is scattered within about 15 cm⁻¹ of those. Their longitudinal and oblique waves scatter at other frequencies, up to 309 cm⁻¹, and are left out of the lines, the total and the shares.", "A separate calculation of its harmonic spectrum, by frozen waves, found no imaginary mode at its own wavevectors.", "The remaining notes are on the crystal's structure and ground state.", "At its size, the gap in r²SCAN+rVV10 is typically 20 to 40% too narrow, by our tests, and can be under half the real one."]}, "run_times": {"this_property": ["r²SCAN+rVV10 finite-difference Γ-point phonons with their ground state (8 atoms, 5×5×5 k-mesh): 31 s on 16 vCPUs (AMD EPYC).", "r²SCAN DFPT permittivity and Born charges with their ground state (8 atoms, 5×5×5 k-mesh, 9×9×9 k-mesh for the density and further k-points of its own for the field's response): 2.4 min on 4 vCPUs (Intel Xeon 6975P-C).", "r²SCAN DFPT Raman tensors and χ⁽²⁾ with their ground state (8 atoms, 4×4×4 k-mesh, 10×10×10 k-mesh for the density and further k-points of its own for the field's response): 7.3 min on 16 vCPUs (AMD EPYC).", "Together these used 2.2 vCPU-hours."]}}